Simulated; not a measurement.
{"formula": "SrCa2BiN", "space_group": "P4/mmm", "property": "electric field gradients and quadrupole couplings", "method": {"name": "r²SCAN+rVV10", "program": "dft", "known_error": "In our tests on 74 crystals, 83 quadrupole couplings of various elements lay typically 10% from the measured ones, and within 25% four times in five, though small ones can be far off."}, "notes": ["The gradients are for atoms at rest. Vzz is the tensor's principal value of largest size. A coupling is the size of eQVzz/h, for the isotope's tabulated quadrupole moment Q (Stone, IAEA, INDC(NDS)-0833, 2021, and for Bi arXiv:2503.19488). The gradients are calculated with harder PAW data than usual, which can change the gradients at elements other than Bi by about a tenth.", "Spin–orbit coupling is left out, which can move the gradients at and beside Bi. In our tests it moved some heavy elements' by next to nothing, and Bi's in Bi₂Se₃ by over half.", "The remaining notes are on the crystal's structure and ground state.", "The ground state's two gaps alone don't show whether spin–orbit coupling has inverted the bands.", "Without spin–orbit coupling, the gap in r²SCAN+rVV10 of a compound of Pb, Bi or Po can be far wider than the real one, as it is in PbTe and Bi₂Te₃.", "With spin–orbit coupling a gap in r²SCAN+rVV10 is usually too narrow, unless the bands are inverted, so it needn't be nearer the real one than the gap without."], "structure": {"cell": {"a": 4.905, "c": 5.155}, "sites": [["Sr", "1a", 0, 0, 0], ["Ca", "2e", 0, 0.5, 0.5], ["Bi", "1c", 0.5, 0.5, 0], ["N", "1b", 0, 0, 0.5]], "relaxed_in": "r²SCAN+rVV10", "starting_structure": "a calculated one from the Alexandria database"}, "values": {"sites": {"Sr": {"Vzz_1e21_V_per_m2": -17.5, "asymmetry": 0.0, "isotope": "87Sr", "quadrupole_coupling_size_MHz": 129, "highest_NQR_line_MHz": 21.5}, "Ca": {"Vzz_1e21_V_per_m2": -9.56, "asymmetry": 0.02, "isotope": "43Ca", "quadrupole_coupling_size_MHz": 9.43, "highest_NQR_line_MHz": 2.02}, "Bi": {"Vzz_1e21_V_per_m2": 21.0, "asymmetry": 0.0, "Vzz_axis": "along c", "isotope": "209Bi", "quadrupole_coupling_size_MHz": 214, "highest_NQR_line_MHz": 35.7}, "N": {"Vzz_1e21_V_per_m2": -0.89, "asymmetry": 0.0, "isotope": "14N", "quadrupole_coupling_size_MHz": 0.438, "highest_NQR_line_MHz": 0.328}}}, "ground_state": {"method": "r²SCAN+rVV10", "program": "dft", "energy_above_hull_meV_per_atom": 20, "magnetic_order": "none"}, "notes_on_the_results": {"notes": ["By Löwdin's projections, Bi's p orbital along the axis of Vzz holds 1.33 electrons, and the two across it 1.36 each on average. These counts move charge from anions to cations, so they compare only between sites with like neighbours, and to about 0.03 electron. In our tests an imbalance of under 0.2 electron followed the gradient poorly."]}, "run_times": {"this_property": ["r²SCAN+rVV10 single point with electric field gradients (5 atoms, 320 k-points, 800 eV cutoff): 16 s on 4 vCPUs (AMD EPYC).", "r²SCAN+rVV10 single point (5 atoms, 320 k-points): 10 s on 4 vCPUs (AMD EPYC).", "Together these used 1.7 vCPU-minutes."]}}